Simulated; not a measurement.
{"material": "amorphous In₅₂Zn₃₆Sn₁₂ oxide", "nominal_atomic_percent": {"In": 21.85, "O": 57.98, "Sn": 5.04, "Zn": 15.13}, "how_its_cells_were_made": "The learned potential PET-MAD-S 1.6 cooled 6 melts of about 100 atoms (starting temperature 3100 to 3600 K) at 68 to 79 K/ps, with its pressure corrected to DFT's, to 45% of their starting temperature, and then to 300 K in a few ps. VASP, in r²SCAN+rVV10 without spin, then relaxed each glass's atoms and volume at 0 K. Springs kept the hot anions from pairing. So fast a quench leaves more disorder than a real glass has, and the composition may really crystallise or unmix.", "cell": "Number 5 of 6. One cell's values scatter about the glass's.", "atoms_in_the_cell": {"In": 22, "O": 58, "Sn": 5, "Zn": 15}, "structure": {"method": "A learned potential's quench, last relaxed in r²SCAN+rVV10 by our DFT code.", "cubic_cell_side_angstrom": 10.853, "positions_angstrom": {"In": [[3.71, 10.73, 9.92], [9.53, 0.64, 7.25], [7.11, 9.29, 4.73], [9.61, 3.13, 9.92], [8.07, 1.97, 4.75], [0.84, 8.17, 0.25], [2.58, 1.31, 7.18], [10.33, 4.45, 5.58], [8.33, 8.48, 7.79], [8.67, 9.56, 1.92], [2.5, 2.97, 10.71], [2.1, 3.91, 3.34], [3.68, 9.41, 5.96], [1.24, 0.07, 1.97], [10.28, 8.55, 5.1], [4.07, 5.82, 0.28], [7.38, 0.17, 9.67], [6.2, 3.18, 10.01], [7.28, 4.24, 2.19], [4.54, 1.44, 4.62], [5.93, 6.2, 7.65], [6.18, 8.15, 10.23]], "O": [[0.74, 6.91, 2.0], [10.76, 1.64, 8.84], [6.95, 7.41, 6.19], [0.7, 10.76, 6.74], [8.11, 8.28, 0.31], [2.78, 0.33, 5.1], [9.74, 4.19, 8.07], [8.03, 4.31, 10.73], [9.96, 1.86, 5.49], [6.27, 2.36, 3.91], [2.56, 4.5, 1.32], [1.09, 1.92, 2.98], [7.93, 2.12, 9.31], [2.46, 2.89, 8.59], [8.91, 8.31, 3.5], [7.64, 6.79, 8.95], [2.85, 5.74, 4.19], [5.52, 10.4, 5.64], [4.26, 5.39, 6.58], [6.03, 2.86, 1.22], [7.56, 1.41, 6.79], [2.37, 0.95, 0.29], [5.4, 1.14, 9.45], [10.36, 6.44, 10.28], [2.64, 7.98, 7.09], [4.78, 0.4, 2.61], [8.25, 4.03, 5.59], [9.21, 10.2, 8.9], [3.6, 10.49, 7.87], [4.74, 6.97, 9.24], [4.77, 9.42, 0.25], [8.76, 9.69, 6.06], [3.84, 8.58, 4.08], [1.27, 7.78, 4.84], [6.55, 9.45, 8.58], [4.26, 4.05, 10.04], [6.32, 8.73, 2.78], [1.47, 2.64, 5.93], [2.37, 9.18, 1.87], [7.8, 0.11, 3.53], [8.54, 2.59, 2.59], [3.86, 3.25, 3.97], [6.24, 4.17, 8.11], [0.95, 5.25, 6.94], [4.51, 2.1, 6.69], [6.22, 6.24, 0.66], [8.68, 5.77, 1.96], [0.27, 3.46, 0.45], [6.32, 5.41, 3.75], [2.2, 6.64, 10.38], [1.55, 9.43, 9.55], [0.1, 4.43, 3.55], [7.55, 0.15, 0.85], [0.19, 10.31, 3.77], [10.34, 7.86, 7.47], [9.6, 6.38, 5.07], [10.58, 9.99, 0.81], [4.03, 7.14, 1.96]], "Sn": [[8.38, 6.28, 0.01], [6.63, 1.23, 2.24], [4.45, 9.31, 2.25], [2.35, 7.44, 3.22], [0.81, 0.99, 4.87]], "Zn": [[0.05, 10.8, 9.82], [1.01, 9.04, 7.66], [10.49, 6.08, 8.23], [7.71, 5.92, 5.09], [4.65, 4.84, 4.7], [7.83, 3.33, 7.41], [6.01, 6.86, 2.54], [4.22, 3.76, 7.75], [0.85, 5.38, 0.61], [10.35, 3.03, 2.27], [2.33, 6.28, 6.06], [5.73, 0.69, 7.37], [0.79, 3.4, 7.75], [2.94, 7.51, 8.87], [10.0, 6.42, 3.15]]}}, "density": {"method": "The volume that VASP's r²SCAN+rVV10 gave after the learned potential's quench.", "known_error": "It was 4% from the measured density (root mean square) in 45 oxide glasses and dense films.", "g_per_cm3": 6.53}, "thermal_conductivity": {"method": "Calculated by the harmonic theory of Allen and Feldman, in r²SCAN+rVV10 without spin, by our plane-wave PAW DFT code. That relaxed the cell's atoms again at its volume, to 0.003 eV/Å, and found its force constants by perturbation theory, at 500 eV and Γ. They were interpolated to 4×4×4 wavevectors, with the long-ranged forces of the Born charges. A mode's diffusivity sums its couplings to the others by the heat flux, and we gave that sum's delta function a Gaussian's standard deviation of 0.98 meV, which is four spacings of the lower half of the modes. The modes have Bose–Einstein statistics, and the structure is frozen at every temperature. Anharmonicity, the long free paths of sound waves, any electrons' heat and a film's interfaces are left out.", "known_error": "It usually reads low, and it failed its check on films. For about 55 bulk oxide glasses at room temperature, it gave a median 0.8 of the measured value, and 0.65 to 1.1 for eight in ten. About a quarter of those were measured as diffusivities, which we multiplied by our own heat capacities. For 19 oxide and nitride films the median was 0.8 too, but that range was 0.5 to 1.6, and it predicted the changes between one laboratory's films no better than assuming none. In–Zn and In–Ga–Zn oxides read 0.45 to 0.75, and no oxide of Hf or Zr could be checked. Other temperatures are nearly unchecked, and the cold values can be much lower still, as Si₃N₄'s was at 100 K.", "at_300_k_w_per_m_k": 0.792, "along_x_y_and_z_at_300_k_w_per_m_k": [0.771, 0.814, 0.792], "by_temperature_w_per_m_k": {"100 K": 0.456, "150 K": 0.593, "200 K": 0.686, "250 K": 0.749, "300 K": 0.792, "400 K": 0.843, "500 K": 0.871, "600 K": 0.886}}, "dielectric_response": {"method": "Perturbation theory in r²SCAN+rVV10 by our DFT code, on a shifted 2×2×2 mesh, with the ions' part from the harmonic modes at Γ. One soft mode can dominate that part in a cell.", "known_error": "These weren't themselves checked against measurements. In 356 oxide cells both constants were a median 2% above those of a method in VASP, whose static constant erred by about 25% against measured oxides. That one was 1.6 to 1.8 times too high for five of nine films with much La or Zr, and only 0.4 to 0.6 of the four highest measured constants, those of Nb₂O₅, SrTa₂O₆, LaLuO₃ and a bismuth borate.", "electronic_dielectric_constant": 4.47, "static_dielectric_constant": 16.0, "mean_born_charges_e": {"In": 3.25, "O": -2.14, "Sn": 3.96, "Zn": 2.17}}, "run_times": ["r²SCAN+rVV10 relaxation, perturbation theory with a field and Allen–Feldman sums in our DFT code (100 atoms): 673 s on 16 vCPUs (AMD EPYC)."]}